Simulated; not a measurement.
{"formula": "MgAg2Ga6", "space_group": "P2_1/c", "property": "Bader charges", "method": {"name": "r²SCAN, with Bader's analysis of the density", "program": "our DFT code", "known_error": "In our tests on over 100 crystals, our DFT code's and VASP's mean charges of an element differed by 0.01 e in the median, and by about 0.3 e at most, in perchlorates, where our DFT code's match a calculation with all the electrons."}, "notes": ["Sites are numbered by element in the order of the structure's list, and are given only where an element's atoms differ by 0.05 e or more.", "A Bader charge is not an oxidation state: in a salt it's usually smaller, and in an alloy it also counts how the atoms share the space.", "Our own script averages the atoms' charges, and gives any maximum of the density on a bond between two like atoms of a non-metal or metalloid to those atoms.", "Electrons between the atoms, as in an electride, count as an atom's unless the density has a maximum there."], "structure": {"cell": {"a": 5.44, "b": 7.015, "c": 9.705, "beta": 115.48}, "sites": [["Mg", "2a", 0, 0, 0], ["Ag", "4e", 0.3585, 0.0895, 0.8521], ["Ga", "4e", 0.1339, 0.0681, 0.3214], ["Ga", "4e", 0.2602, 0.6184, 0.0849], ["Ga", "4e", 0.4977, 0.2203, 0.6202]], "relaxed_in": "r²SCAN", "starting_structure": "a calculated one from the Alexandria database"}, "values": {"mean_charges_e": {"Mg": 1.5, "Ag": -0.52, "Ga": -0.08}, "charges_of_unlike_sites_e": {"Ga1": -0.12, "Ga2": -0.14, "Ga3": 0.02}, "mean_basin_volumes_Å3": {"Mg": 7.9, "Ag": 21.2, "Ga": 19.5}}, "ground_state": {"method": "r²SCAN", "program": "our DFT code", "energy_above_hull_meV_per_atom": 107, "magnetic_order": "none"}, "run_times": {"this_property": ["Our DFT code, r²SCAN single point with Bader charges (18 atoms, 270 k-points): 45 s on 16 vCPUs (Intel Xeon)."]}}